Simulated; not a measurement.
{"formula": "Nb2RuPtSn2", "space_group": "I-42d", "property": "electronic permittivity and Born charges", "method": {"name": "HSE06 perturbation theory, with the ions held, on the structure from r²SCAN", "program": "dft", "known_error": "In our tests of HSE06 on 19 crystals without moments, the electronic permittivity was typically 2% from the measured one, and at worst 35% too low."}, "notes": ["The structure's stability wasn't tested in HSE06.", "The values leave out spin–orbit coupling.", "The remaining notes are on the crystal's structure and ground state.", "In an intermetallic compound, boride, carbide or silicide of a transition metal, the gap in r²SCAN can be too wide as well as too narrow."], "caution": "Some of these results are doubtful; see the notes after them.", "values": {"electronic_permittivity": null, "refractive_index": null, "principal_refractive_indices": null, "birefringence": null, "reflectance_below_the_gap": null, "electronic_polarisability_Å3_per_formula_unit": null, "electronic_permittivity_tensor": null, "born_charges_e": null}, "structure": {"cell": {"a": 6.215, "c": 12.394}, "sites": [["Nb", "8d", 0.241, 0.25, 0.125], ["Ru", "4a", 0, 0, 0], ["Pt", "4b", 0, 0, 0.5], ["Sn", "8d", 0.7531, 0.25, 0.125]], "relaxed_in": "r²SCAN", "starting_structure": "a calculated one from the Open Quantum Materials Database"}, "ground_state": {"method": "r²SCAN", "program": "dft", "energy_above_hull_meV_per_atom": 0, "magnetic_order": "none"}, "notes_on_the_results": {"notes": ["Those differ slightly, which adds to the error of any difference between the runs, and can by itself fail a check.", "The numbers that follow are only as calculated, and are too unsure to count as results. The response to a field didn't converge with the k-points of our usual mesh, and no finer one was run.", "Electronic permittivity ε∞, with the ions held: 18.79 in the plane of a and b and 18.87 along c, with a mean of 18.82. Well below the gap and above the vibrations, the mean gives a refractive index of 4.338, and the birefringence is 0.010, with the higher index for a field along c.", "Born charges in e, as means over directions: Nb +4.62 (principal values +3.88, +4.52 and +5.45), Ru −7.64, Pt −5.05, Sn +1.73.", "Where the gap without exact exchange is narrow or closed, as it is here, HSE06's electronic permittivity can be far off."]}, "run_times": {"this_property": ["HSE06 single point (12 atoms, 32 k-points): 24 s on 16 vCPUs (AMD EPYC).", "HSE06 DFPT permittivity and Born charges with their ground state (12 atoms, 32 k-points): 16 min on 16 vCPUs (AMD EPYC).", "r²SCAN DFPT permittivity and Born charges with their ground state (12 atoms, 32 k-points): 5.1 min on 4 vCPUs (AMD EPYC).", "r²SCAN DFPT permittivity and Born charges with their ground state (12 atoms, 144 k-points, 9×9×9 k-mesh for the density and further k-points of its own for the field's response): 1.9 min on 16 vCPUs (AMD EPYC).", "Together these used 5.3 vCPU-hours."]}}